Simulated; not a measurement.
{"formula": "Hf4InC2Te", "space_group": "P-6m2", "property": "relaxed structure and formation energy", "method": {"name": "r²SCAN", "program": "dft", "known_error": "On alloys and other crystals with few anions or none in our tests, it missed measured formation enthalpies by 0.05 eV per atom and volumes by 1.5% on average. Its competing phases and elements may have used any of our builds. Put on one zero, their energies agreed within 0.13 meV per atom in nine of ten, but about one magnetic run in fifty ended in another state."}, "notes": ["A learned potential took the relaxation's first steps, and DFT finished it. No distortion of lower symmetry was looked for, except any that an order of spins or orbitals brings, so the crystal may be unstable against one.", "The values with spin–orbit coupling rest on a further run, with no atom moved. All the others leave it out.", "The hull is built from a list of measured and predicted phases of these elements, in the same method. Most of those were relaxed by a learned potential and then loosely by DFT, which in a few left the potential's cell as it was.", "In our tests the cohesive energies of 22 transition metals missed by 0.4 eV per atom on average, and a compound carries its elements' errors in proportion.", "The states at the Fermi level are averaged over about 0.1 eV.", "A label such as Hf1 counts that element's sites, in the structure's order.", "Our list of phases has no other structure of this formula, so none was compared."], "values": {"formation_energy_eV_per_atom": -0.853, "energy_above_hull_meV_per_atom": 50, "cohesive_energy_eV_per_atom": 6.52, "band_gap_eV": 0.0, "states_at_fermi_level_per_eV_per_atom": 0.15, "unenhanced_sommerfeld_coefficient_mJ_per_K2_per_mol_of_atoms": 0.36, "density_g_per_cm3": 11.57, "volume_Å3_per_atom": 17.58, "magnetic_order": "none", "formation_energy_with_spin_orbit_eV_per_atom": -0.853, "band_gap_with_spin_orbit_eV": 0.0, "states_at_fermi_level_with_spin_orbit_per_eV_per_atom": 0.16, "dimensions_of_bonding": 3, "is_polar": false, "nearest_neighbours_Å": {"Hf–C": 2.3, "Hf–Te": 2.92, "Hf–In": 3.14}, "neighbours": {"Hf1": "3 C at 2.31 Å, 3 Te at 2.92 Å and 9 Hf (3 at 3.09 and 6 at 3.41 Å) [HfC₃Te₃ octahedron, angles 72 to 95°]", "Hf2": "3 C at 2.30 Å, 9 Hf (3 at 3.09 and 6 at 3.41 Å) and 3 In at 3.14 Å", "In": "6 Hf at 3.14 Å and 6 In at 3.41 Å [anticuboctahedron]", "C": "6 Hf (3 at 2.30 and 3 at 2.31 Å)", "Te": "6 Hf at 2.92 Å and 6 Te at 3.41 Å"}, "lowest_mixture_of_other_formulas": [{"formula": "Hf3InC2", "space_group": "P6_3/mmc", "share_of_atoms": 0.75, "formation_energy_eV_per_atom": -0.935, "structure_is_from": "Alexandria"}, {"formula": "Hf3Te2", "space_group": "I4/mmm", "share_of_atoms": 0.156, "formation_energy_eV_per_atom": -0.698, "structure_is_from": "the Materials Project"}, {"formula": "HfTe2", "space_group": "P-3m1", "share_of_atoms": 0.094, "formation_energy_eV_per_atom": -0.994, "structure_is_from": "the Materials Project"}], "energy_above_that_mixture_meV_per_atom": 50}, "structure": {"cell": {"a": 3.414, "c": 13.936}, "sites": [["Hf", "2g", 0, 0, 0.3458], ["Hf", "2h", "1/3", "2/3", 0.1752], ["In", "1a", 0, 0, 0], ["C", "2i", "2/3", "1/3", 0.2599], ["Te", "1d", "1/3", "2/3", 0.5]], "relaxed_in": "r²SCAN", "before_relaxation": {"source": "a calculated one from the Open Quantum Materials Database", "space_group": "P-6m2", "cell": {"a": 3.415, "c": 14.027}, "sites": [["Hf", "2g", 0, 0, 0.3455], ["Hf", "2h", "1/3", "2/3", 0.1756], ["In", "1a", 0, 0, 0], ["C", "2i", "2/3", "1/3", 0.2596], ["Te", "1d", "1/3", "2/3", 0.5]]}}, "notes_on_the_results": {"notes": ["Through its 3 C and 3 Te, Hf1 shares a face with 1 Hf, edges with 9 Hf, and corners with 9 Hf (Hf–C/Te–Hf 140 to 180°). Through its 3 C, Hf2 shares edges with 3 Hf, and corners with 9 Hf (Hf–C–Hf 96 to 180°). That count leaves out In.", "The formation energy is relative to hcp Hf, tetragonal In, graphite and trigonal Te.", "No lower state came from starting with parallel spins."]}, "run_times": {"relaxation_and_ground_state": ["The learned potential PET-MAD, first guess at the structure, which DFT may not use (8 atoms): 12 s on 4 vCPUs (AMD EPYC).", "r²SCAN single point, 5 runs (8 atoms): from 12 s (300 k-points, light settings) to 30 s (900 k-points) on 4 vCPUs (AMD EPYC), summing to 94 s.", "r²SCAN relaxation (8 atoms, 363 k-points, 6 steps): 27 s on 4 vCPUs (AMD EPYC).", "r²SCAN relaxation (8 atoms, 900 k-points, 4 steps): 12 s on 16 vCPUs (AMD EPYC).", "r²SCAN single point with band energies (8 atoms, 432 k-points, bands at 144 k-points): 36 s on 4 vCPUs (AMD EPYC).", "r²SCAN single point with density of states (8 atoms, 243 k-points, 1,944-point k-mesh for the density of states): 30 s on 4 vCPUs (AMD EPYC).", "r²SCAN+SOC single point with density of states (8 atoms, 243 k-points, 1,944-point k-mesh for the density of states): 28 s on 16 vCPUs (AMD EPYC).", "Together these used 24 vCPU-minutes."]}}